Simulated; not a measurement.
{"formula": "Ag2GaAlTe4", "space_group": "I-4", "property": "lattice thermal conductivity", "of": {"temperature_K": 300}, "method": {"name": "the phonons' Boltzmann equation with three-phonon, four-phonon and isotope scattering, and wave-like tunnelling between branches, on forces from r²SCAN+rVV10", "program": "The DFT code, phono3py 4.13 and FourPhonon 1.3, with our own scripts for the force constants", "known_error": "In our test of r²SCAN near 300 K on 44 crystals that are bonded in three dimensions, it lay typically 13% above single crystals' measured values and 50% above polycrystals', and one in ten was off by a factor of 2."}, "notes": ["Ga and Al are ordered here on sites with like surroundings, over which a real sample may mix them at random. The conductivity is the ordered model's. Scattering by disorder is left out, so the disordered alloy's may be several times lower, above all where it mixes unlike masses.", "The conductivity is a mean over directions, for the perfect lattice as it is at 0 K, whether or not that survives to this temperature.", "The force constants were fitted to the forces in 178 randomly displaced supercells, with Born charges found by perturbation theory with r²SCAN.", "The strongest bonds set the cubic forces' share, which says little of a loosely held atom.", "The carriers' medians are weighted by the heat that each mode carries, and that of the free path needn't be the product of the other two. These medians follow whichever modes still carry the heat, so more scattering can raise them.", "Branches are counted from the lowest at each wavevector.", "The phonons' mesh has 1,210 wavevectors, and a listed mode's share of the heat is that of all its equivalent wavevectors together. The modes nearest Γ also stand for the longer waves that the mesh misses, so their shares, and those of the lowest frequencies, depend on the mesh. The four-phonon rates are sampled at random, so the lifetime and share of a mode that is scattered mostly that way can be far off.", "Tunnelling between branches is in the conductivity, and is left out of the shares of the heat and of the medians.", "The grains' walls are taken to scatter every phonon. The values by axis within one grain have the bulk crystal's tunnelling.", "An element's sites are numbered in the order in which the structure lists them.", "Wavevectors q are in the reciprocal axes of the conventional cell.", "The values leave out spin–orbit coupling.", "The remaining notes are on the crystal's structure and ground state.", "r²SCAN+rVV10 puts Cu's and Ag's filled d levels too high, so such a compound's gap is typically 0.6 to 1.1 eV too narrow, and can close.", "With spin–orbit coupling a gap in r²SCAN+rVV10 is usually too narrow, so it needn't be nearer the real one than the gap without."], "caution": "Some of these results are doubtful; see the notes after them.", "values": {"conductivity_W_per_m_K": 1.6, "conductivity_by_axis_W_per_m_K": {"a": 1.6, "b": 1.6, "c": 1.5}, "isotopically_pure_conductivity_W_per_m_K": 1.6, "conductivity_in_100_nm_grains_W_per_m_K": 0.96, "conductivity_by_axis_within_one_100_nm_grain_W_per_m_K": {"a": 1.0, "b": 1.0, "c": 0.87}, "frequency_below_which_heat_is_carried_in_100_nm_grains_cm-1": {"50%": 33, "90%": 84}, "percent_of_heat_by_the_lowest_three_branches_in_100_nm_grains": 51, "lattice_thermal_diffusivity_mm2_per_s": 1.2, "isochoric_heat_capacity_MJ_per_m3_K": 1.31, "heat_carriers": {"median_free_path_nm": 54, "median_speed_km_per_s": 1.6, "median_lifetime_ps": 32, "percent_of_heat_capacity_that_carries_half_the_heat": 0.53}, "frequency_below_which_heat_is_carried_cm-1": {"50%": 20, "90%": 71}, "percent_of_heat_by_frequency_cm-1": {"0 to 10": 16, "10 to 20": 33, "20 to 30": 15, "30 to 40": 11, "40 to 50": 9, "50 to 60": 3, "60 to 70": 3, "70 to 80": 3, "80 to 90": 2, "over 90": 5}, "percent_of_heat_by_branch": {"1": 31, "2": 22, "3": 14, "4": 4, "5": 11, "6": 3, "7 to 24": 14}, "modes_that_carry_the_most_heat": [{"branch": 1, "at": "q = (1/11, 0, 0)", "equivalent_wavevectors": 4, "frequency_cm-1": 9, "speed_km_per_s": 1.8, "lifetime_ps": 250, "percent_of_heat": 5.3}, {"branch": 3, "at": "q = (0, 0, 1/5)", "equivalent_wavevectors": 2, "frequency_cm-1": 18, "speed_km_per_s": 3.1, "lifetime_ps": 120, "percent_of_heat": 4.7}, {"branch": 3, "at": "q = (1/11, 0, 0)", "equivalent_wavevectors": 4, "frequency_cm-1": 16, "speed_km_per_s": 3.4, "lifetime_ps": 60, "percent_of_heat": 4.5}, {"branch": 2, "at": "q = (1/11, 0, 0)", "equivalent_wavevectors": 4, "frequency_cm-1": 9, "speed_km_per_s": 1.9, "lifetime_ps": 180, "percent_of_heat": 4.5}, {"branch": 1, "at": "q = (1/11, 0, 1/5)", "equivalent_wavevectors": 8, "frequency_cm-1": 9, "speed_km_per_s": 1.3, "lifetime_ps": 210, "percent_of_heat": 4.4}, {"branch": 2, "at": "q = (1/11, 0, 1/5)", "equivalent_wavevectors": 8, "frequency_cm-1": 15, "speed_km_per_s": 1.9, "lifetime_ps": 63, "percent_of_heat": 2.7}, {"branch": 1, "at": "q = (1/11, 1/11, 1/5)", "equivalent_wavevectors": 8, "frequency_cm-1": 12, "speed_km_per_s": 1.4, "lifetime_ps": 130, "percent_of_heat": 2.7}, {"branch": 1, "at": "q = (1/11, 1/11, 0)", "equivalent_wavevectors": 4, "frequency_cm-1": 9, "speed_km_per_s": 1.4, "lifetime_ps": 210, "percent_of_heat": 2.3}], "heat_capacity_weighted_anharmonic_linewidth_percent_of_frequency": 2.9, "cubic_forces_at_classical_thermal_displacements_percent_of_harmonic": 22, "four_phonon_percent_of_heat_carrying_phonons_scattering": 26, "tunnelling_percent_of_conductivity": 5}, "structure": {"cell": {"a": 6.339, "c": 12.021}, "sites": [["Ag", "2a", 0, 0, 0], ["Ag", "2c", 0, 0.5, 0.25], ["Ga", "2b", 0, 0, 0.5], ["Al", "2d", 0, 0.5, 0.75], ["Te", "8g", 0.2305, 0.25, 0.6254]], "relaxed_in": "r²SCAN+rVV10", "starting_structure": "a calculated one from the Open Quantum Materials Database"}, "ground_state": {"method": "r²SCAN+rVV10", "program": "dft", "energy_above_hull_meV_per_atom": 1, "magnetic_order": "none"}, "notes_on_the_results": {"notes": ["The conductivity would be 46% higher without four-phonon scattering, and 1% lower in the relaxation-time approximation.", "Our own correction for the longest sound waves, which phono3py's mesh samples poorly, gives 15% of the conductivity.", "Tunnelling isn't calculated again for the mean values without four-phonon scattering, with one isotope of each element and in grains, but is held at 0.08 W/(m K).", "By the fitted force constants, the lowest optical mode at Γ is 28 cm⁻¹, moving the atoms mostly perpendicular to c, with 54% of its kinetic energy on Ag (28% on Ag2 and 26% on Ag1) and 43% on Te; and the lowest mode of the waves that double the cell, at the zone-boundary point q = (0, 0, 1), is 27 cm⁻¹, moving the atoms mostly perpendicular to c, with 57% of its kinetic energy on Ag (29% on Ag2 and 28% on Ag1) and 43% on Te. Under 40 cm⁻¹ the fit can be off by tens of cm⁻¹, and can hide a weak instability.", "A separate calculation of its harmonic spectrum, by frozen waves, found no imaginary mode at its own wavevectors."]}, "run_times": {"this_property": ["Drawing of randomly displaced supercells: 1 s on 4 vCPUs (AMD EPYC).", "r²SCAN+rVV10 single point, 162 runs: from 8 s (32 atoms, 9 k-points) to 32 s (40 atoms, 16 k-points) on 16 vCPUs, summing to 37 min.", "r²SCAN+rVV10 single point, 20 runs (24 atoms, 9 k-points): 18 to 26 s each on 4 vCPUs (AMD EPYC), summing to 7.5 min.", "r²SCAN DFPT permittivity and Born charges with their ground state (8 atoms, 5×5×5 k-mesh, 7×7×7 k-mesh for the density and further k-points of its own for the field's response): 50 s on 16 vCPUs (AMD EPYC).", "phono3py and FourPhonon, phonon Boltzmann transport with three-phonon scattering and randomly sampled four-phonon processes, after a fit of force constants to given forces (8 atoms, 1,210 three-phonon q-points): 3.0 min on 16 vCPUs (Intel Xeon).", "Together these used 11 vCPU-hours."]}}